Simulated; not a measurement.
{"formula": "FrGdZnPo3", "space_group": "Cmcm", "property": "altermagnetism and spin splitting", "method": {"name": "r²SCAN+rVV10", "program": "dft", "known_error": "Its classing of a given order agreed with a second analysis for all 137 antiferromagnets in our tests, so it is as sure as the calculated order and structure."}, "notes": ["The values leave out spin–orbit coupling.", "The remaining notes are on the crystal's structure and ground state.", "Nearly all the compounds of Fr and Po from which the hull is built are copies of like elements' compounds, so a missing competing phase is likelier than usual.", "The ground state's band edges weren't searched for again with spin–orbit coupling, so its gap with that may be too wide. The ground state's two gaps alone don't show whether spin–orbit coupling has inverted the bands.", "Without spin–orbit coupling, the gap in r²SCAN+rVV10 of a compound of Pb, Bi or Po can be far wider than the real one, as it is in PbTe and Bi₂Te₃.", "With spin–orbit coupling a gap in r²SCAN+rVV10 is usually too narrow, unless the bands are inverted, so it needn't be nearer the real one than the gap without.", "r²SCAN+rVV10 can choose the wrong magnetic order, or give one to a crystal that really has none."], "values": {"is_altermagnet": false, "largest_spin_moment_within_a_sphere_μB": 7.04, "best_other_order_less_best_altermagnet_meV_per_magnetic_atom": -1.4}, "structure": {"cell": {"a": 4.507, "b": 17.344, "c": 11.96}, "sites": [["Fr", "4c", 0, 0.2551, 0.25], ["Gd", "4a", 0, 0, 0], ["Zn", "4c", 0, 0.5408, 0.25], ["Po", "4c", 0, 0.9412, 0.25], ["Po", "8f", 0, 0.3758, 0.5561]], "relaxed_in": "r²SCAN+rVV10", "starting_structure": "a guess, made by putting other elements into another crystal's structure, with its cell estimated from like compounds, by learned potentials and a fit to DFT's volumes"}, "ground_state": {"method": "r²SCAN+rVV10", "program": "dft", "energy_above_hull_meV_per_atom": 0, "magnetic_order": "antiferromagnetic"}, "notes_on_the_results": {"notes": ["In the calculated order, spins are opposed in all of the Gd–Gd pairs at 4.51 Å and in all at 5.98 Å. The real crystal's pattern can be another.", "It isn't an altermagnet, since a translation takes one spin's atoms to the other's, which makes the two spins' bands the same at every k-point. Of the orders that were searched, the best altermagnet lies 1.4 meV per Gd higher. That compares the best order of each sort on the structure and k-points of the search's rougher runs, and so leaves out what each gains by relaxing."]}}